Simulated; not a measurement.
{"formula": "Cs4CaMn3Cl12", "space_group": "Im-3m", "property": "effective masses", "method": {"name": "r²SCAN+U+rVV10 without spin–orbit coupling or phonons, as the bare bands' conductivity masses, averaged over each edge's carriers at 300 K", "program": "The DFT code and BoltzTraP2 26.3.1", "known_error": "We have no test on magnets, whose masses depend strongly on the functional and the U."}, "notes": ["The distance to the next band is the least at one k-point, among the states within 0.1 eV of the edge.", "Spin–orbit coupling splits a degenerate valence top, and in our tests on nine cubic crystals made the holes' density-of-states mass 1.8 times lighter.", "The moments are held in their order, which a real crystal may have lost at 300 K. Another order, even of nearly the same energy, can halve or double a heavy mass.", "The calculated cell is nearly 8 copies of a smaller one. That folds the bands, so the next band can be the same one, brought from another wavevector.", "These masses can depend strongly on the U, and with the same U two codes differed by a quarter in one of our tests. Real carriers in such a crystal may hop as small polarons, which are left out.", "The remaining notes are on the crystal's structure and ground state.", "In our tests on five chlorides and bromides, the gap in r²SCAN with a U was up to 1.5 eV too narrow.", "r²SCAN+U+rVV10 can choose the wrong magnetic order, or give one to a crystal that really has none."], "values": {"electron_mass_mₑ": 2.4, "electron_density_of_states_mass_mₑ": 3.8, "effective_density_of_conduction_states_at_300_K_per_cm3": 1.9e+20, "distance_to_the_next_conduction_band_of_its_spin_eV": 0.0, "hole_mass_mₑ": 2.6, "hole_density_of_states_mass_mₑ": 5.4, "effective_density_of_valence_states_at_300_K_per_cm3": 3.2e+20, "distance_to_the_next_valence_band_of_its_spin_eV": 0.0}, "structure": {"cell": {"a": 10.316}, "sites": [["Cs", "8c", 0.25, 0.25, 0.25], ["Ca", "2a", 0, 0, 0], ["Mn", "6b", 0, 0.5, 0.5], ["Cl", "12d", 0.25, 0, 0.5], ["Cl", "12e", 0.2589, 0, 0]], "relaxed_in": "r²SCAN+U+rVV10 (U = 1.7 eV on Mn)", "starting_structure": "a calculated one from the Alexandria database"}, "ground_state": {"method": "r²SCAN+U+rVV10", "program": "dft", "energy_above_hull_meV_per_atom": 4, "magnetic_order": "antiferromagnetic"}, "notes_on_the_results": {"notes": ["Three bands of one spin meet at the valence top, to within 5 meV."]}, "run_times": {"this_property": ["r²SCAN+U+rVV10 single point with band energies, 7 runs (40 atoms, 54 k-points, spin-polarised): from 36 s (bands at 8 k-points) to 5.1 min (bands at 94 k-points) on 16 vCPUs, summing to 23 min.", "BoltzTraP2, band interpolation and Boltzmann transport (40 atoms, 36 bands, 124 irreducible k-points): 5 s on 4 vCPUs (Intel Xeon).", "Together these used 6.0 vCPU-hours."]}}